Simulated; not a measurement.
{"formula": "Sc3NiPt2", "space_group": "P4/mmm", "property": "relaxed structure and formation energy", "method": {"name": "r²SCAN", "program": "our DFT code", "known_error": "On alloys and other crystals with few anions or none in our tests, it missed measured formation enthalpies by 0.05 eV per atom and volumes by 1.5% on average. Its competing phases and elements may have used any of our builds. Put on one zero, their energies agreed within 0.13 meV per atom in nine of ten, but about one magnetic run in fifty ended in another state."}, "notes": ["A learned potential took the relaxation's first steps, and DFT finished it. No distortion of lower symmetry was looked for, except any that an order of spins or orbitals brings, so the crystal may be unstable against one.", "The values with spin–orbit coupling rest on a further run, with no atom moved. All the others leave it out. In our tests on six compounds, our DFT code and VASP differed by 0.01 eV per atom on average in the coupling's effect on the formation energy.", "The hull is built from a list of measured and predicted phases of these elements, in the same method. Most of those were relaxed by a learned potential and then loosely by DFT, which in a few left the potential's cell as it was.", "In our tests the cohesive energies of 22 transition metals missed by 0.4 eV per atom on average, and a compound carries its elements' errors in proportion.", "The states at the Fermi level are averaged over about 0.1 eV.", "A label such as Sc1 counts that element's sites, in the structure's order.", "The formation energy is relative to hcp Sc (ferromagnetic in r²SCAN, unlike the real metal; the moments lower that metal by about 40 meV per Sc atom), ferromagnetic fcc Ni and fcc Pt."], "caution": "Some of these results are doubtful; see the notes after them.", "values": {"formation_energy_eV_per_atom": -1.027, "energy_above_hull_meV_per_atom": 16, "cohesive_energy_eV_per_atom": 5.71, "band_gap_eV": 0.0, "states_at_fermi_level_per_eV_per_atom": 0.58, "unenhanced_sommerfeld_coefficient_mJ_per_K2_per_mol_of_atoms": 1.36, "density_g_per_cm3": 9.49, "volume_Å3_per_atom": 17.03, "magnetic_order": "none", "list_of_orders": [{"order": "spins opposed in half of the Ni–Ni pairs at 3.26 Å (0.2 μB on Ni)", "energy_meV_per_magnetic_atom": -5.9}, {"order": "no moments", "energy_meV_per_magnetic_atom": 0}], "formation_energy_with_spin_orbit_eV_per_atom": -1.01, "band_gap_with_spin_orbit_eV": 0.0, "states_at_fermi_level_with_spin_orbit_per_eV_per_atom": 0.61, "dimensions_of_bonding": 3, "is_polar": false, "nearest_neighbours_Å": {"Sc–Ni": 2.76, "Sc–Pt": 2.83}, "neighbours": {"Sc1": "8 Pt at 2.83 Å and 6 Sc (4 at 3.25 and 2 at 3.29 Å)", "Sc2": "4 Ni at 2.76 Å, 4 Pt at 2.83 Å and 6 Sc (1 at 3.06, 4 at 3.25 and 1 at 3.29 Å)", "Ni": "8 Sc at 2.76 Å, 2 Pt at 3.18 Å and 4 Ni at 3.25 Å", "Pt": "8 Sc at 2.83 Å, 1 Ni at 3.18 Å and 5 Pt (4 at 3.25 and 1 at 3.29 Å)"}, "lowest_mixture_of_other_formulas": [{"formula": "Sc3Pt2", "space_group": "P-3m1", "share_of_atoms": 0.417, "formation_energy_eV_per_atom": -1.157, "structure_is_from": "OQMD"}, {"formula": "ScPt", "space_group": "Cmcm", "share_of_atoms": 0.333, "formation_energy_eV_per_atom": -1.32, "structure_is_from": "OQMD"}, {"formula": "ScNi2", "space_group": "Fd-3m", "share_of_atoms": 0.25, "formation_energy_eV_per_atom": -0.488, "structure_is_from": "the Materials Project"}], "energy_above_that_mixture_meV_per_atom": 16}, "structure": {"cell": {"a": 3.254, "c": 9.65}, "sites": [["Sc", "1a", 0, 0, 0], ["Sc", "2g", 0, 0, 0.3414], ["Ni", "1d", 0.5, 0.5, 0.5], ["Pt", "2h", 0.5, 0.5, 0.1703]], "relaxed_in": "r²SCAN", "before_relaxation": {"source": "a calculated one from the Alexandria database", "space_group": "P4/mmm", "cell": {"a": 3.246, "c": 9.879}, "sites": [["Sc", "1a", 0, 0, 0], ["Sc", "2g", 0, 0, 0.3422], ["Ni", "1d", 0.5, 0.5, 0.5], ["Pt", "2h", 0.5, 0.5, 0.1701]]}}, "notes_on_the_results": {"notes": ["Another structure of this formula, one from Alexandria in space group P-3m1, lies 12 meV per atom below the crystal. That structure has a formation energy of −1.039 eV per atom and 17.1 Å³ per atom, and is listed with 12 atoms in its primitive cell. On its own mesh of k-points, that structure's gap is zero in r²SCAN.", "The ScPt in the mixture lies 15 meV per atom below a measured form, which is in space group Pm-3m (COD 1523662).", "This is the lowest state found from eight collinear starts. The list's distances and energies, per Ni, are from rougher runs with fewer k-points, on the structure relaxed from parallel spins. With the two compared states relaxed and with the full k-points, none of them keeps its moments."]}, "run_times": {"relaxation_and_ground_state": ["The learned potential PET-OMat, first guess at the structure, which DFT may not use (6 atoms): 6 s on 4 vCPUs (AMD EPYC).", "Our DFT code, r²SCAN single point, 14 runs: from 5 s (6 atoms, 384 k-points, light settings) to 39 s (12 atoms, 162 k-points, spin-polarised, light settings) on 4 vCPUs (Intel Xeon), summing to 3.9 min.", "Our DFT code, r²SCAN single point, 2 runs (12 atoms, 486 k-points, spin-polarised): 32 to 34 s each on 16 vCPUs (AMD EPYC).", "Our DFT code, r²SCAN relaxation (6 atoms, 384 k-points, 6 steps): 10 s on 4 vCPUs (Intel Xeon).", "Our DFT code, r²SCAN relaxation, 3 runs: from 8 s (6 atoms, 972 k-points, 4 steps) to 16 s (12 atoms, 486 k-points, 4 steps) on 16 vCPUs (AMD EPYC), summing to 33 s.", "Our DFT code, r²SCAN single point with band energies (6 atoms, 432 k-points, bands at 205 k-points): 12 s on 4 vCPUs (Intel Xeon).", "Our DFT code, r²SCAN single point with density of states (6 atoms, 243 k-points, 1,944-point k-mesh for the density of states): 7 s on 4 vCPUs (Intel Xeon).", "Our DFT code, r²SCAN+SOC single point with density of states (6 atoms, 243 k-points, 1,944-point k-mesh for the density of states): 15 s on 16 vCPUs (AMD EPYC).", "Together these used 48 vCPU-minutes."]}}